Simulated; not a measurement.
{"formula": "Y2Ti2O5S2", "space_group": "I4/mmm", "property": "Seebeck coefficient against doping and temperature", "of": {"carriers": "electrons"}, "method": {"name": "Boltzmann equation at a constant relaxation time, on HSE06's bands with spin–orbit coupling, as our own script fitted them to its levels and r²SCAN's", "program": "The DFT code and BoltzTraP2 26.3.1", "known_error": "In our only tests with gaps over 1 eV in r²SCAN, on three oxides and TiCoSb, whose gaps reach 2.2 eV, it fell short of all 14 measured coefficients, typically by a third. Our checks add no k-points between the lines that a note describes, so a value can occasionally be off by several times what they show, above all where many bands cross near an edge, as in a supercell."}, "notes": ["Each mass is that of one parabolic band with as many electrons and the same conductivity or Seebeck coefficient.", "While one sign of carrier conducts, the coefficient depends on how the relaxation time changes with energy, and not on its length. The second set of values has scattering in proportion to the density of states, which in doped crystals missed measurements by more, nearly always falling short, and sometimes had the wrong sign.", "The highest power factor is sought among the dopings of 10¹⁷ to 10²¹ per cm³ that give the coefficient the carriers' own sign, and leave the Fermi level within 0.5 eV of the gap.", "Doping only moves the Fermi level in the static crystal's bands, which is crude at 10²¹ per cm³. Phonon drag and polarons are left out, and whether the crystal can be so doped or so heated isn't calculated.", "The remaining notes are on the crystal's structure and ground state.", "The gap in r²SCAN is typically 20 to 30% too narrow, by our tests."], "caution": "Some of these results are doubtful; see the notes after them.", "values": {"net_doping_per_cm3": [1e+18, 1e+19, 1e+20, 1e+21], "seebeck_coefficient_microvolt_per_K": {"300 K": [-562, -364, -173, -29], "600 K": [-630, -431, -234, -60], "900 K": [-668, -470, -272, -90]}, "seebeck_coefficient_with_scattering_by_density_of_states_microvolt_per_K": {"300 K": [-534, -338, -156, -24], "600 K": [-614, -416, -221, -47], "900 K": [-651, -452, -255, -64]}, "seebeck_coefficient_by_axis_microvolt_per_K": {"a": {"300 K": [-562, -364, -173, -29], "600 K": [-630, -431, -234, -60], "900 K": [-668, -469, -272, -90]}, "c": {"300 K": [null, null, null, null], "600 K": [null, null, null, null], "900 K": [null, null, null, null]}}, "conductivity_over_relaxation_time_1e18_per_ohm_m_s": {"300 K": [0.033, 0.33, 3.2, 28], "600 K": [0.031, 0.31, 3.1, 28], "900 K": [0.03, 0.3, 3.0, 26]}, "conductivity_over_relaxation_time_by_axis_1e18_per_ohm_m_s": {"a": {"300 K": [0.049, 0.49, 4.8, 43], "600 K": [0.047, 0.47, 4.7, 42], "900 K": [0.045, 0.45, 4.5, 39]}, "c": {"300 K": [null, null, null, null], "600 K": [null, null, null, null], "900 K": [null, null, null, null]}}, "undoped_seebeck_coefficient_microvolt_per_K": {"900 K": -213}, "undoped_seebeck_coefficient_with_scattering_by_density_of_states_microvolt_per_K": {"900 K": -213}, "undoped_seebeck_coefficient_by_axis_microvolt_per_K": {"a": {"900 K": -228}, "c": {"900 K": null}}, "undoped_conductivity_over_relaxation_time_1e18_per_ohm_m_s": {"900 K": 6.4e-05}, "undoped_conductivity_over_relaxation_time_by_axis_1e18_per_ohm_m_s": {"a": {"900 K": 9.5e-05}, "c": {"900 K": null}}, "undoped_carriers_of_each_sign_per_cm3": {"900 K": 1300000000000000.0}, "fermi_level_above_the_conduction_band_bottom_eV": {"300 K": [-0.11, -0.05, 0.02, 0.24], "600 K": [-0.26, -0.14, -0.01, 0.24], "900 K": [-0.44, -0.26, -0.07, 0.22]}, "conductivity_mass_in_electron_masses": {"300 K": [0.86, 0.86, 0.87, 0.99], "600 K": [0.9, 0.9, 0.9, 1.0], "900 K": [0.94, 0.94, 0.95, 1.1]}, "seebeck_mass_in_electron_masses": {"300 K": [1.7, 1.7, 1.6, 0.98], "600 K": [1.4, 1.4, 1.4, 1.0], "900 K": [1.3, 1.3, 1.3, 1.1]}, "highest_power_factor_over_relaxation_time_1e10_W_per_m_K2_s": {"300 K": 9.7, "600 K": 19, "900 K": 28}, "doping_at_that_power_factor_per_cm3": {"300 K": 1e+20, "600 K": 2e+20, "900 K": 3e+20}, "seebeck_coefficient_at_that_power_factor_microvolt_per_K": {"300 K": -158, "600 K": -167, "900 K": -169}, "gap_of_these_bands_eV": 1.91}, "structure": {"cell": {"a": 3.77, "c": 22.965}, "sites": [["Y", "4e", 0, 0, 0.3339], ["Ti", "4e", 0, 0, 0.0783], ["O", "2a", 0, 0, 0], ["O", "8g", 0, 0.5, 0.0991], ["S", "4e", 0, 0, 0.2047]], "relaxed_in": "r²SCAN", "starting_structure": "a calculated one from the Materials Project"}, "ground_state": {"method": "r²SCAN", "program": "dft", "energy_above_hull_meV_per_atom": 0, "magnetic_order": "none"}, "notes_on_the_results": {"notes": ["The bands are r²SCAN's, corrected by a fit to HSE06's own levels at 49 k-points. Near the edges the fit misses a point that is left out of it by about 1 meV, on average.", "The bands have a gap of 1.91 eV, against a gap of 1.10 eV in r²SCAN with spin–orbit coupling.", "Within 0.3 eV of their bottom, the conduction bands have minima at Γ (one valley) and at the zone-boundary point k = (0, 0, 1) (one valley, 0.03 eV higher). Here k is in the reciprocal axes of the conventional cell. Valleys with a barrier of under 15 meV between them count as one. Where two bands cross, the interpolation can make the crossing look like a valley.", "The sums count the calculated bands' states within 1.2 eV of the band edges, with BoltzTraP2's limit on the Fermi function's argument (fd._FD_XMAX) set to 60. For the second set, our script finds the mean squared velocity at each energy in bins of 0.005 meV, on up to eight randomly shifted k-meshes.", "BoltzTraP2 interpolated the bands from 326 k-points that symmetry leaves distinct, and misses further points near the edges by about 1 meV. The crystal's lattice planes lie up to 11.5 Å apart, so each k-point near a band edge was put on a line of 16 across the zone, at right angles to those planes. As a check, the sums were repeated with lines of half as many, and with a Fourier series that is smoother from one line to the next, each time with other random shifts. That changes the given tables of Seebeck coefficients and conductivities by 5% or less, with a coefficient's size taken as at least 86 μV/K and at most 500. Any that it changes by over 5%, or doesn't give, is null, as is an axis's coefficient wherever its conductivity is. So is any mass or power factor that rests on one, or itself changes by over 10%, or whose best doping isn't settled. The values along an axis are null wherever it conducts under 2% as well as the best, since the fit's errors of a few meV can exceed the bands' own dispersion along it.", "The undoped values hang on the gap, and the coefficient above all on the assumption that electrons and holes have the same relaxation time. At 900 K they hold only for a perfect crystal, since a real one's defects can outnumber so few carriers. At 300 and 600 K so few carriers cross the gap that they aren't given.", "The values without an axis are for grains of all orientations side by side. It can conduct under 5% as well along c as it does at best, so the coefficient there is of little use."]}, "run_times": {"this_property": ["r²SCAN+SOC single point with band energies, 3 runs (11 atoms, 72 k-points): from 8 s (bands at 24 k-points) to 12 s (bands at 48 k-points) on 16 vCPUs (AMD EPYC), summing to 30 s.", "r²SCAN+SOC single point with band energies, 2 runs (11 atoms, 72 k-points): 10 s (bands at 4 k-points) and 17 s (bands at 6 k-points) on 4 vCPUs (AMD EPYC).", "Gaussian-process model of a hybrid's correction to the bands, 3 runs: 1 s each on 4 vCPUs (Intel Xeon), summing to 3 s.", "HSE06+SOC single point with band energies, 2 runs (11 atoms, 25 k-points, light settings): 50 s (bands at 19 k-points) and 68 s (bands at 24 k-points) on 16 vCPUs (AMD EPYC).", "r²SCAN+SOC single point with band energies, 2 runs (11 atoms, 72 k-points): 20 s (bands at 122 k-points) and 23 s (bands at 123 k-points) on 16 vCPUs (Intel Xeon).", "BoltzTraP2, band interpolation and Boltzmann transport, 3 runs (11 atoms, 7 bands): from 17 s (180 irreducible k-points) to 21 s (326 irreducible k-points) on 4 vCPUs (AMD EPYC), summing to 58 s.", "BoltzTraP2, band interpolation and search for valleys (11 atoms, 7 bands, 87 irreducible k-points): 4 s on 4 vCPUs (AMD EPYC).", "Together these used 57 vCPU-minutes."]}}